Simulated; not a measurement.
{"formula": "Ca2CuHfSe5", "space_group": "Cmc2_1", "property": "orbital make-up of the electronic states", "method": {"name": "r²SCAN, with Löwdin's projections of the states", "program": "our DFT code", "known_error": "In our tests on 61 crystals, our DFT code and VASP agreed within 0.05 eV on a centre and 1 point on a share nine times in ten, but another choice of orbitals often changes a share by 10 to 60% of itself, and typically moves a centre by 0.1 eV, or by 0.3 for an early metal's d and 0.7 for a metal's p."}, "notes": ["Our DFT code projects the states on free atoms' orbitals, made orthogonal by Löwdin's method, and our own script averages over energy, so counts and shares are approximate.", "A shell's centre is the mean energy of the middle 80% of its filled states, over all its element's atoms, and its marks are the means around their 10% and 90% points. Its count includes its share of the bonds, so a formally empty shell has one too.", "Energies are from the Fermi level, and states are counted down to −12 eV, or −17 for Hf 5d and Se 4p. A shell may have gaps between its marks, so its centre is a mean and needn't be a level. Weight in a distant band can pull a mark far out, and the centre too.", "Densities of states are of both spins, and are converged to about 5%, except beside narrow peaks and in dips. Those at the Fermi level are averaged over about 0.1 eV, so beside a steep edge they take in its tail.", "The rest of the states lies in shells that aren't named, such as most elements' outer s, or in no orbital, as between the atoms. Most metals' empty p shells aren't projected on, so their neighbours' counts and shares take in part of that weight.", "The empty d shell of Ca is projected on for the shares, and not for the counts.", "The d shell of Ca is wide enough to take in part of the neighbours' states, so its weight at the Fermi level can be too high.", "These states are calculated without spin–orbit coupling, which would split Hf 5d and Se 4p."], "values": {"filled_shells": {"Cu 3d": {"electrons_per_atom": 9.6, "centre_eV": -2.54, "lower_mark_eV": -3.8, "upper_mark_eV": -0.9}, "Hf 5d": {"electrons_per_atom": 2.7, "centre_eV": null, "lower_mark_eV": null, "upper_mark_eV": -1.2}, "Se 4p": {"electrons_per_atom": 4.9, "centre_eV": -2.52, "lower_mark_eV": -4.5, "upper_mark_eV": -0.7}}, "states_at_the_fermi_level_per_eV_per_atom": 0.34, "mean_states_per_eV_per_atom_in_ranges_from_the_fermi_level": {"−1.5 to 0 eV": 0.67, "−0.3 to 0 eV": 0.38, "0 to 0.3 eV": 0.26, "0 to 1.5 eV": 0.1}, "shares_at_the_fermi_level_percent": {"Se 4p": 69, "Cu 3d": 20, "Hf 5d": 5, "Ca 3d": 2, "the rest": 3}, "states_at_the_fermi_level_per_eV_per_atom_of_its_element": {"Ca 3d": 0.038, "Cu 3d": 0.62, "Hf 5d": 0.15, "Se 4p": 0.43}}, "structure": {"cell": {"a": 3.875, "b": 17.542, "c": 12.283}, "sites": [["Ca", "4a", 0, 0.1136, 0], ["Ca", "4a", 0, 0.119, 0.3522], ["Cu", "4a", 0, 0.4342, 0.2495], ["Hf", "4a", 0, 0.1968, 0.6626], ["Se", "4a", 0, 0.0443, 0.6446], ["Se", "4a", 0, 0.2935, 0.0122], ["Se", "4a", 0, 0.302, 0.3156], ["Se", "4a", 0, 0.3498, 0.673], ["Se", "4a", 0, 0.5006, 0.416]], "relaxed_in": "r²SCAN", "starting_structure": "a calculated one from the Alexandria database"}, "ground_state": {"method": "r²SCAN", "program": "our DFT code", "energy_above_hull_meV_per_atom": 84, "magnetic_order": "none"}, "notes_on_the_results": {"notes": ["Part of Hf 5d lies far down, among the s bands, which pull its lower mark down to −10.6 eV, and can pull its centre too, which comes out at −3.58 eV, so neither is given as a value.", "Within 1.5 eV of the Fermi level the density of states, per eV and atom and averaged over about 0.1 eV, is highest (0.99) at −1.10 eV. Unaveraged, it is under 0.002, as in a gap or a very light band, from about +0.63 to +0.93 eV."]}, "run_times": {"this_property": ["Our DFT code, r²SCAN single point with density of states, 2 runs (18 atoms, 243 k-points, 1,734-point k-mesh for the density of states): 5.8 min each on 16 vCPUs (AMD EPYC).", "Of these, the runs added for the analysis of the shells (methods run: r²SCAN) used 94 vCPU-minutes.", "Of these, the runs added for the analysis of the Fermi level (methods run: r²SCAN) used 92 vCPU-minutes.", "A calculation may also rest on runs that weren't added for it."]}}